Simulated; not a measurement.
{"formula": "Li2C2", "space_group": "Immm", "property": "infrared spectrum", "method": {"name": "r²SCAN, from the harmonic vibrations at Γ and the Born charges", "program": "dft", "known_error": "In our tests of r²SCAN on 200 measured infrared and Raman lines of 41 crystals, half of the frequencies were within 1.6% and nine in ten within 7%, soft ones worst, but no intensity was compared with a measurement."}, "notes": ["Only a few kinds of bond are examined in naming a mode's motion, so it may also stretch others.", "The lines are at their harmonic, transverse frequencies. Stability away from Γ wasn't calculated. Intensities are areas, averaged over directions and for a mole of the formula as it's written. A relative one has the largest as 100, and is null where symmetry forbids the line. Brackets give the direction of the field that is absorbed. Only the main shares of the kinetic energy are given.", "The remaining notes are on the crystal's structure and ground state.", "The gap in r²SCAN is typically 20 to 30% too narrow, by our tests."], "caution": "Some of these results are doubtful; see the notes after them.", "values": {"infrared_active_lines": 3, "strongest_line_cm-1": 366, "its_intensity_km_per_mol": 416, "total_intensity_km_per_mol": 1184, "highest_polar_longitudinal_frequency_cm-1": 542, "lines": [{"frequency_cm-1": 298, "symmetry": "B3g", "relative_intensity": null, "raman_active": true, "kinetic_energy": "C 100%", "motion": "turns C₂ groups"}, {"frequency_cm-1": 311, "symmetry": "B2g", "relative_intensity": null, "raman_active": true, "kinetic_energy": "Li 100%"}, {"frequency_cm-1": 343, "symmetry": "B1g", "relative_intensity": null, "raman_active": true, "kinetic_energy": "C 100%", "motion": "turns C₂ groups"}, {"frequency_cm-1": 364, "symmetry": "B1u (∥ c)", "relative_intensity": 97, "raman_active": false, "kinetic_energy": "Li 63%, C 37%"}, {"frequency_cm-1": 366, "symmetry": "B3u (∥ a)", "relative_intensity": 100, "raman_active": false, "kinetic_energy": "Li 63%, C 37%"}, {"frequency_cm-1": 406, "symmetry": "B3g", "relative_intensity": null, "raman_active": true, "kinetic_energy": "Li 100%"}, {"frequency_cm-1": 420, "symmetry": "B2u (∥ b)", "relative_intensity": 88, "raman_active": false, "kinetic_energy": "Li 63%, C 37%"}, {"frequency_cm-1": 460, "symmetry": "Ag", "relative_intensity": null, "raman_active": true, "kinetic_energy": "Li 100%"}, {"frequency_cm-1": 1930, "symmetry": "Ag", "relative_intensity": null, "raman_active": true, "kinetic_energy": "C 100%", "motion": "stretches C–C"}]}, "structure": {"cell": {"a": 3.611, "b": 4.822, "c": 5.358}, "sites": [["Li", "4i", 0, 0, 0.2387], ["C", "4g", 0, 0.3705, 0]], "relaxed_in": "r²SCAN", "starting_structure": "a measured one from the Crystallography Open Database"}, "measured": ["The measured highest Raman-active phonon that isn't an LO mode is 1872 cm⁻¹, at room temperature, by Raman scattering, on a powder (Konar, thesis, 2012).", "A measured frequency includes anharmonicity, which a harmonic one leaves out, and a mode that the measurement doesn't see can lie higher."], "ground_state": {"method": "r²SCAN", "program": "dft", "energy_above_hull_meV_per_atom": 11, "magnetic_order": "none"}, "notes_on_the_results": {"notes": ["By symmetry, the optical modes are 2Ag + B1g + B2g + 2B3g, seen in Raman spectra alone; and B1u + B2u + B3u, seen in infrared spectra alone.", "The second strongest line, at 364 cm⁻¹, is 97% as strong as the strongest, so a small error could make them change places.", "The Born charges, as means over directions and each element's atoms, are 0.94 for Li and −0.94 for C."]}, "run_times": {"this_property": ["r²SCAN DFPT Γ-point phonons, permittivity and Born charges with their ground state (4 atoms, 256 k-points, further k-points of its own for the field's response): 11 s on 4 vCPUs (AMD EPYC)."]}}